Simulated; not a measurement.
{"title": "Selective deposition: binding and first reactions of Hhfac [hexafluoroacetylacetone (enol)] on amorphous SiO₂ with 4.1 OH per nm²", "notation": "A star marks what is bound to the surface. hfac is hexafluoroacetylacetonato.", "series": [{"series": "Selective deposition: Hhfac [hexafluoroacetylacetone (enol)] on each surface", "what_changes": "the surface"}, {"series": "Selective deposition: each inhibitor on amorphous SiO₂ with 4.1 OH per nm²", "what_changes": "the inhibitor"}], "method": {"slab": "The slab was cut from a glass that the learned potential PET-MAD-S 1.6 quenched from the melt, and that r²SCAN+rVV10 relaxed to zero stress. Its lower part is held, and the cut bonds there are capped with H or OH. That potential chose which silanols to condense, and annealed the top, and r²SCAN+rVV10 then chose among several forms. For this record DFT relaxed all but the 34 held atoms of the slab's 101 (Si₂₉H₁₂O₆₀), in a periodic cell of 12.05 by 12.04 Å at 91° (1.45 nm²) that is 32.5 Å high.", "dft": "Plane-wave PAW DFT, with a cutoff of 570 eV (around which the plane waves fade out), the Γ point alone, Gaussian smearing of 0.01 eV and a dipole correction. Each gas is one molecule in a box, at the same cutoff. Structures were converged on r²SCAN+rVV10's own forces, to 0.03 eV/Å unless a doubt says otherwise, by our optimiser, in which a learned potential only chooses the next point. Each energy is then a single point with a search for lower electronic states, magnetic ones included. The values in HSE06-D3(BJ), optB88-vdW, rev-vdW-DF2 and ωB97M-V are such single points on r²SCAN+rVV10's structures, and not those methods' own minima or saddles.", "search_for_poses": "Poses of the whole molecule were proposed by the learned potential PET-MAD-S 1.6.0 and another learned potential, from 240 starts and by brief heating. DFT relaxed 6 of the lowest. The bound state is the lowest that stayed whole, of those and of the reactions' own starts, and a lower one may exist.", "search_for_reactions": "The sorts of reaction were chosen by rule, from the molecule's groups and the face's sites. Each was searched with the potential PET-MAD (PET-MAD-S 1.6, learned from r²SCAN without spin), with D3(BJ) added, from many docked starts at a few sites of each kind and from the lowest poses, by climbing from half-made bonds and by driving them. A second search with a learned potential proposed further paths. DFT followed the likeliest paths of the likeliest sorts, going by their tops and by how firmly their products are held. A product is its own path's, and a lower one may lie at another site. A saddle has a negative curvature in DFT, and was followed down on both sides. No barrier was searched for between the gas, the bound state and a path's own start. A lower path, or another reaction altogether, may exist.", "warnings": "The optimiser's points go through the program's interface for dynamics, which can warn of a trajectory's energy whenever the search jumps to an unrelated structure. A real change of electronic state at a given structure shows against its single point, and is then listed as a doubt.", "states": "All of these are r²SCAN+rVV10's, unless a key names another method. An atom's number is its place in the cell, and a bonded neighbour is any atom within about 1.3 times the sum of the covalent radii, which at a saddle can be a mere contact. Energies count from the surface before the step, with any arriving gas far away. An imaginary wavenumber is from DFT's curvature along a direction that the optimiser's model gave, so its size is a lower limit. A slab's gap and edges are those of the whole thin slab at its k-points, surface states and underside included, so they aren't the material's own. Where a molecule has no bound empty level, its LUMO is a state of its box. The dipole is the whole cell's, and is positive where its positive end is on top. Lists of vibrations hold the other atoms still, and so can give a smaller imaginary one. Positions are those of the molecule and the atoms that hold it, with the vacuum along +z."}, "known_errors": ["This method's transition states missed our check against measurements: r²SCAN+rVV10 put 18 of 19, mostly of small molecules on silicon and metals, lower against the gas than experiments do, and was off by 0.38 eV on average (76% of their mean size, or 3.7 decades in a rate at 250 °C), and rev-vdW-DF2 by 0.30 eV (59%). A second check judged r²SCAN+rVV10's mean errors by pass marks that we fixed beforehand. Its measurements are mostly of small molecules, and its desorptions mostly of weakly bound ones, near 200 K. The 55 free-energy barriers to desorption from metals were 22% off, mostly too high, which passes, but is no better than guessing one value for all (rev-vdW-DF2 was 30% off, mostly too low, and misses). Without Au and Ag r²SCAN+rVV10's error is 32%, which would miss. The 31 on bare oxides and graphite were 18% off, which passes (rev-vdW-DF2 was 29% off, and misses). The 20 prefactors of desorption were 1.5 decades off, mostly too high, which only just passes, but is no better than guessing one value for all. The 16 free-energy barriers to a first reaction on metals were 26% off, mostly too low, which misses (rev-vdW-DF2 was 26% off, mostly too low, and misses). The 14 free-energy barriers to a layer's decomposition on metals were 51% off, mostly too high, which misses, and is no better than guessing one value for all (rev-vdW-DF2 was 50% off, and misses). The worst was four times too high, in a perfect layer that left its fragments no free site, and 3 more layers gave no value. The 10 chances that a precursor reacts at a collision were 4.2 decades off, too high in 8, which misses, and is no better than guessing one value for all (rev-vdW-DF2 was 4.0 decades off, too high in 8, and misses). About half of those references are our estimates from the dose that saturates a face, whereas the calculation is for its best site. The 12 chances that H₂ or CH₄ reacts at a collision with a metal were 1.6 decades off, too high in 12, which passes (rev-vdW-DF2 was 1.0 decades off, too high in 10, and passes). The 43 full layers' densities were 27% off, which misses. On metals the outcome was right for 42 of 43 molecules that react on heating, and 18 of 27 that leave whole, which misses. Another 5 of its slowest cases hadn't ended. No rate was checked for a precursor of Mo, Ru or Hf, on a native oxide, or for any precursor on a layer.", "In r²SCAN+rVV10, 39 bound states moved by 0.02 eV on average (1% of the binding), and by 0.2 eV at most. The tops of 34 fastest reactions moved by 0.11 eV (11% of the barrier): four were lower by 0.1 to 0.5 eV, and three were higher, the worst by 0.8 and 1.2 eV. Once a slower reaction's top fell by 0.5 eV, which made it the fastest. Both searches share their potentials and their rules for sites, so they can miss the same path.", "Outside the rates, energies are electronic ones, extrapolated to no smearing, with no zero-point, thermal or entropy terms and no spin–orbit coupling. They hold for this slab and coverage, and the slab's size wasn't varied for this case.", "The face is one ideal slab, without steps, defects or impurities other than any that its description names, and it carries one such molecule in each cell.", "These are calculated steps on ideal slabs, and no forecast of whether or where a film grows, even where the methods agree. A rule that we built on such steps called 22 of 50 published cases of selective deposition rightly (44%), where always saying “no selectivity” gets 25.", "The SiO₂ slab isn't in its lowest form. The values here count from the slab as it was prepared, unless they say otherwise."], "doubts": ["This is one patch of 1.5 nm² of one glass, whose sites differ from each other and from other patches'. It has strained small rings, and hollows about 5 Å deep."], "binding": {"value": {"quantity": "adsorption energy, which is negative where it binds. With its sign turned it's the barrier to desorption, if none lies in the way of adsorption", "eV": {"r²SCAN+rVV10": -0.92, "HSE06-D3(BJ)": -0.84, "optB88-vdW": -1.08, "rev-vdW-DF2": -0.8, "ωB97M-V": -0.91}, "agreement": "The slab's 5 methods with dispersion agree on the sign, and span 0.28 eV, or 30% of r²SCAN+rVV10's value."}, "relaxed_poses_above_the_lowest_in_r²SCAN+rVV10_eV": "0.00, 0.02, 0.03, 0.03, 0.03, 0.04. These are the relaxations' own energies, before any search for a lower magnetic state.", "held_by": "1 hydrogen bond between its O and the face's H", "shortest_distances_Å": {"its O to the face's H": 1.84}, "states": {"the surface alone": {"bonded_neighbours_Å": {"H93": "O92 0.96", "H101": "O100 0.96"}, "bader_charges_e": {"H93": 0.61, "H101": 0.62}, "gap_eV": {"r²SCAN+rVV10": 6.22, "HSE06-D3(BJ)": 7.34}, "band_edges_from_the_vacuum_eV": {"r²SCAN+rVV10": {"highest_filled": -8.15, "lowest_empty": -1.93}, "HSE06-D3(BJ)": {"highest_filled": -9.09, "lowest_empty": -1.75}}, "dipole_e_Å": -0.49}, "the free molecule": {"bonded_neighbours_Å": {"O102": "C103 1.23", "F108": "C107 1.34", "F113": "C111 1.32"}, "bader_charges_e": {"O102": -1.15, "F108": -0.67, "F113": -0.67}, "homo_lumo_gap_eV": {"r²SCAN+rVV10": 3.76, "HSE06-D3(BJ)": 4.67}}, "the bound molecule": {"bonded_neighbours_Å": {"H93": "O92 0.97", "H101": "O100 0.96", "O102": "C103 1.24", "F108": "C107 1.33", "F113": "C111 1.34"}, "bader_charges_e": {"H93": 0.65, "H101": 0.63, "O102": -1.18, "F108": -0.67, "F113": -0.68, "sum over the atoms from the gas": 0.0}, "gap_eV": {"r²SCAN+rVV10": 3.56, "HSE06-D3(BJ)": 4.46}, "dipole_e_Å": -0.57}}, "vibrations": {"method": "r²SCAN+rVV10, harmonic, with imaginary wavenumbers written as negative", "moving_atoms": "C5H3F6O2", "zero_point_energy_less_the_reactants_eV": 0.05, "wavenumbers_per_cm": [3506, 3214, 3134, 1667, 1632, 1476, 1410, 1307, 1258, 1201, 1173, 1153, 1150, 1136, 1105, 937, 923, 900, 856, 818, 775, 740, 729, 667, 604, 586, 571, 522, 508, 434, 432, 371, 318, 305, 259, 245, 218, 142, 123, 113, 68, 60, 45, 36, 34, 30, 26, 21]}, "positions_Å": "O92 11.12 0.93 15.88; H93 12.08 0.81 15.91; O100 11.14 5.26 15.80; H101 11.84 4.60 15.77; O102 13.87 0.59 16.24; C103 14.78 1.44 16.34; C104 16.00 1.24 17.02; C105 16.21 0.03 17.63; O106 15.36 -0.95 17.65; C107 17.51 -0.30 18.34; F108 18.30 0.77 18.43; F109 18.16 -1.26 17.67; F110 17.26 -0.75 19.58; C111 14.58 2.80 15.66; F112 15.47 2.97 14.68; F113 13.34 2.91 15.14; F114 14.74 3.80 16.54; H115 16.77 2.00 17.03; H116 14.57 -0.66 17.12"}, "reactions": [{"sort": "condensation of its O–H with the face's O–H group", "equation": "OH* + Hhfac → hfac* + H₂O", "reacting_bonds": {"where_the_path's_search_began": "in place of an OH bonded to one Si, with the acid's other O binding", "bonds_to_form": ["H116–O92", "Si71–O102"], "bonds_to_break": ["O106–H116", "Si71–O92"]}, "outcome": "Two saddles were found on the path.", "values": [{"quantity": "barrier, from the bound molecule to the highest saddle", "eV": {"r²SCAN+rVV10": 1.14, "HSE06-D3(BJ)": 1.27, "optB88-vdW": 1.2, "rev-vdW-DF2": 1.18, "ωB97M-V": 1.27}, "agreement": "The slab's 5 methods with dispersion span 0.13 eV, or 11% of r²SCAN+rVV10's value."}, {"quantity": "energy of the highest saddle, from the reactants apart", "eV": {"r²SCAN+rVV10": 0.22, "HSE06-D3(BJ)": 0.43, "optB88-vdW": 0.13, "rev-vdW-DF2": 0.39, "ωB97M-V": 0.36}, "agreement": "The slab's 5 methods with dispersion agree on the sign, and span 0.30 eV, or 136% of r²SCAN+rVV10's value."}, {"quantity": "reaction energy with all the products on the surface, from the reactants apart", "eV": {"r²SCAN+rVV10": -0.39, "HSE06-D3(BJ)": -0.3, "optB88-vdW": -0.56, "rev-vdW-DF2": -0.21, "ωB97M-V": -0.47}, "agreement": "The slab's 5 methods with dispersion agree on the sign, and span 0.35 eV, or 90% of r²SCAN+rVV10's value."}, {"quantity": "reaction energy with the by-product in the gas, from the reactants apart", "eV": {"r²SCAN+rVV10": 0.0, "HSE06-D3(BJ)": 0.01, "optB88-vdW": -0.19, "rev-vdW-DF2": 0.1, "ωB97M-V": -0.12}, "agreement": "The slab's 5 methods with dispersion disagree on the sign, and span 0.29 eV."}, {"quantity": "desorption energy of the by-product, which includes the surface's relaxation afterwards, with no barrier searched for", "eV": {"r²SCAN+rVV10": 0.39, "HSE06-D3(BJ)": 0.31, "optB88-vdW": 0.36, "rev-vdW-DF2": 0.31, "ωB97M-V": 0.35}, "agreement": "The slab's 5 methods with dispersion agree on the sign, and span 0.08 eV, or 21% of r²SCAN+rVV10's value."}], "states": [{"state": "the path's start", "is": "a minimum", "energy_eV": -0.88, "lengths_Å": {"H116–O92": 2.44, "Si71–O102": 4.13, "O106–H116": 1.0, "Si71–O92": 1.62}, "bonded_neighbours_Å": {"Si71": "O78 1.61, O65 1.62, O92 1.62, O66 1.65", "O92": "H93 0.96, Si71 1.62", "O102": "C103 1.24", "O106": "H116 1.00, C105 1.32", "H116": "O106 1.00"}, "bader_charges_e": {"Si71": 3.35, "O92": -1.46, "O102": -1.18, "O106": -1.18, "H116": 0.66, "sum over the atoms from the gas": -0.02}, "gap_eV": {"r²SCAN+rVV10": 3.69, "HSE06-D3(BJ)": 4.6}, "dipole_e_Å": -0.63}, {"state": "saddle 1", "is": "a saddle", "energy_eV": 0.22, "lengths_Å": {"H116–O92": 1.1, "Si71–O102": 2.14, "O106–H116": 1.34, "Si71–O92": 1.76}, "angles_deg": {"O106–H116–O92": 175, "Si71–O92–H116": 107, "O92–Si71–O102": 73}, "imaginary_wavenumber_per_cm": 157, "bonded_neighbours_Å": {"Si71": "O65 1.61, O66 1.64, O78 1.64, O92 1.76, O102 2.14", "O92": "H93 0.99, H116 1.10, Si71 1.76", "O102": "C103 1.25, Si71 2.14", "O106": "C105 1.27", "H116": "O92 1.10"}, "bader_charges_e": {"Si71": 3.35, "O92": -1.39, "O102": -1.26, "O106": -1.21, "H116": 0.66}, "gap_eV": {"r²SCAN+rVV10": 3.31, "HSE06-D3(BJ)": 4.17}, "dipole_e_Å": -0.5}, {"state": "intermediate 1", "is": "a minimum", "energy_eV": 0.11, "lengths_Å": {"H116–O92": 1.0, "Si71–O102": 1.77, "O106–H116": 1.63, "Si71–O92": 1.9}}, {"state": "saddle 2", "is": "a saddle", "energy_eV": 0.18, "lengths_Å": {"H116–O92": 0.97, "Si71–O102": 1.68, "O106–H116": 2.01, "Si71–O92": 2.19}, "angles_deg": {"O106–H116–O92": 129, "Si71–O92–H116": 110, "O92–Si71–O102": 75}, "imaginary_wavenumber_per_cm": 97, "bonded_neighbours_Å": {"Si71": "O65 1.61, O78 1.63, O66 1.67, O102 1.68, O92 2.19", "O92": "H116 0.97, H93 0.98, Si71 2.19", "O102": "C103 1.29, Si71 1.68", "O106": "C105 1.23", "H116": "O92 0.97"}, "bader_charges_e": {"Si71": 3.37, "O92": -1.26, "O102": -1.41, "O106": -1.19, "H116": 0.63}, "gap_eV": {"r²SCAN+rVV10": 3.47, "HSE06-D3(BJ)": 4.37}, "dipole_e_Å": -0.52}, {"state": "the path's end", "is": "a minimum", "energy_eV": -0.39, "lengths_Å": {"H116–O92": 0.96, "Si71–O102": 1.65, "O106–H116": 4.23, "Si71–O92": 3.84}, "bonded_neighbours_Å": {"Si71": "O78 1.60, O65 1.60, O66 1.63, O102 1.65", "O92": "H116 0.96, H93 0.97", "O102": "C103 1.31, Si71 1.65", "O106": "C105 1.22", "H116": "O92 0.96"}, "bader_charges_e": {"Si71": 3.36, "O92": -1.17, "O102": -1.41, "O106": -1.17, "H116": 0.57}, "gap_eV": {"r²SCAN+rVV10": 3.34, "HSE06-D3(BJ)": 4.65}, "dipole_e_Å": -0.47}, {"state": "the surface after the step", "is": "a minimum", "lengths_Å": {"Si71–O102": 1.65}, "bonded_neighbours_Å": {"Si71": "O78 1.59, O65 1.60, O66 1.63, O102 1.65", "O102": "C103 1.32, Si71 1.65", "O106": "C105 1.22"}, "bader_charges_e": {"Si71": 3.36, "O102": -1.41, "O106": -1.17}, "gap_eV": {"r²SCAN+rVV10": 3.36, "HSE06-D3(BJ)": 4.67}, "band_edges_from_the_vacuum_eV": {"r²SCAN+rVV10": {"highest_filled": -7.91, "lowest_empty": -4.55}, "HSE06-D3(BJ)": {"highest_filled": -8.83, "lowest_empty": -4.16}}, "dipole_e_Å": -0.7}, {"state": "the leaving gas", "is": "a molecule of H₂O", "lengths_Å": {"H116–O92": 0.96}, "bonded_neighbours_Å": {"O92": "H93 0.96, H116 0.96", "H116": "O92 0.96"}, "bader_charges_e": {"O92": -1.14, "H116": 0.57}, "homo_lumo_gap_eV": {"r²SCAN+rVV10": 7.22, "HSE06-D3(BJ)": 7.97}}], "vibrations_at_its_top": {"method": "r²SCAN+rVV10, harmonic, with imaginary wavenumbers written as negative", "moving_atoms": "C5H5F6O5Si", "zero_point_energy_less_the_reactants_eV": 0.0, "wavenumbers_per_cm": [3321, 3245, 3199, 3161, 1792, 1657, 1608, 1559, 1363, 1330, 1254, 1247, 1206, 1181, 1169, 1154, 1145, 1127, 1119, 1104, 1035, 1000, 951, 872, 825, 808, 796, 771, 764, 749, 728, 720, 697, 666, 653, 583, 574, 542, 524, 509, 483, 467, 455, 406, 364, 349, 330, 311, 297, 271, 253, 248, 237, 230, 202, 145, 112, 101, 87, 75, 69, 55, 45, 35, 30, -153]}, "positions_Å": {"saddle 1": "O65 10.79 1.78 13.41; O66 10.57 -0.87 13.90; Si71 10.37 0.65 14.48; O78 8.73 0.68 14.56; O92 10.52 1.59 15.97; H93 9.67 2.07 16.16; O102 12.27 0.16 15.33; C103 13.17 0.33 16.18; C104 13.98 1.47 16.35; C105 13.58 2.73 15.95; O106 12.42 3.08 15.59; C107 14.64 3.84 15.99; F108 15.29 3.85 17.16; F109 14.09 5.05 15.82; F110 15.55 3.66 15.02; C111 13.39 -0.80 17.20; F112 12.92 -0.36 18.39; F113 12.71 -1.90 16.89; F114 14.68 -1.10 17.36; H115 14.92 1.36 16.88; H116 11.39 2.26 15.85", "the surface after the step": "O65 10.72 1.82 13.40; O66 10.55 -0.80 13.89; Si71 10.27 0.71 14.45; O78 8.77 1.01 14.87; O102 11.17 0.88 15.83; C103 12.36 0.49 16.25; C104 13.53 1.16 16.10; C105 13.62 2.49 15.56; O106 12.70 3.17 15.15; C107 15.05 3.11 15.56; F108 15.67 2.87 16.73; F109 15.00 4.42 15.37; F110 15.78 2.55 14.58; C111 12.29 -0.78 17.08; F112 11.53 -0.57 18.16; F113 11.72 -1.77 16.37; F114 13.49 -1.20 17.48; H115 14.42 0.71 16.52"}}, {"sort": "scission of its O–H bond", "equation": "Hhfac → hfac* + H*, by O–H scission, opening one of the face's Si–O bonds", "reacting_bonds": {"where_the_path's_search_began": "with the molecule's H brought to an O atom bonded to two Si, and its O to a Si atom bonded to four O, across the bond between those", "bonds_to_form": ["H116–O89", "O102–Si62"], "bonds_to_break": ["O106–H116", "O89–Si62"]}, "outcome": "Two saddles were found on the path.", "values": [{"quantity": "barrier, from the bound molecule to the highest saddle", "eV": {"r²SCAN+rVV10": 1.03, "HSE06-D3(BJ)": 1.17, "optB88-vdW": 1.11, "rev-vdW-DF2": 1.2, "ωB97M-V": 1.1}, "agreement": "The slab's 5 methods with dispersion span 0.17 eV, or 17% of r²SCAN+rVV10's value."}, {"quantity": "energy of the highest saddle, from the reactants apart", "eV": {"r²SCAN+rVV10": 0.11, "HSE06-D3(BJ)": 0.33, "optB88-vdW": 0.04, "rev-vdW-DF2": 0.4, "ωB97M-V": 0.19}, "agreement": "The slab's 5 methods with dispersion agree on the sign, and span 0.36 eV, or 327% of r²SCAN+rVV10's value."}, {"quantity": "reaction energy with all the products on the surface, from the reactants apart", "eV": {"r²SCAN+rVV10": -0.4, "HSE06-D3(BJ)": -0.24, "optB88-vdW": -0.41, "rev-vdW-DF2": -0.02, "ωB97M-V": -0.51}, "agreement": "The slab's 5 methods with dispersion agree on the sign, and span 0.49 eV, or 122% of r²SCAN+rVV10's value."}], "notes": ["Where two minima follow each other on the path, the saddle between them wasn't located. They can differ in conformation or in bonding."], "states": [{"state": "saddle 1", "is": "a saddle", "energy_eV": 0.11, "lengths_Å": {"H116–O89": 1.31, "O102–Si62": 1.81, "O106–H116": 1.14, "O89–Si62": 1.8}, "angles_deg": {"O106–H116–O89": 165, "Si62–O89–H116": 114, "O89–Si62–O102": 78}, "imaginary_wavenumber_per_cm": 506, "bonded_neighbours_Å": {"Si62": "O68 1.65, O56 1.66, O49 1.67, O89 1.80, O102 1.81", "O89": "Si75 1.64, Si62 1.80", "O102": "C103 1.27, Si62 1.81", "O106": "H116 1.14, C105 1.26", "H116": "O106 1.14"}, "bader_charges_e": {"Si62": 3.37, "O89": -1.6, "O102": -1.35, "O106": -1.19, "H116": 0.66, "sum over the atoms from the gas": -0.11}, "gap_eV": {"r²SCAN+rVV10": 3.2, "HSE06-D3(BJ)": 4.24}, "dipole_e_Å": -0.1}, {"state": "the path's end", "is": "a minimum", "energy_eV": -0.4, "lengths_Å": {"H116–O89": 0.97, "O102–Si62": 1.65, "O106–H116": 4.46, "O89–Si62": 3.35}, "bonded_neighbours_Å": {"Si62": "O56 1.58, O68 1.60, O49 1.63, O102 1.65", "O89": "H116 0.97, Si75 1.61", "O102": "C103 1.33, Si62 1.65", "O106": "C105 1.21", "H116": "O89 0.97"}, "bader_charges_e": {"Si62": 3.36, "O89": -1.52, "O102": -1.42, "O106": -1.14, "H116": 0.66, "sum over the atoms from the gas": -0.21}, "gap_eV": {"r²SCAN+rVV10": 3.35, "HSE06-D3(BJ)": 4.75}, "dipole_e_Å": -0.54}]}], "rates": {"about": "Rates are by transition-state theory, from each named method's energies on r²SCAN+rVV10's structures, with a value for each temperature. The spread is the range of the methods' logarithms. rev-vdW-DF2 and optB88-vdW are close kin, so their agreement shows little. Gases are ideal, with their translation, rigid rotation, symmetry number and spin. Calculated vibrations are r²SCAN+rVV10's harmonic ones, of the whole molecule and of the surface's light atoms that it engages. A small imaginary one counts as real, and any under 50 cm⁻¹ is raised to that. Estimated vibrations come from a rule of ours, which turns a gas's rigid motions into soft vibrations and is fitted to calculated ones, so their prefactors are only typical ones. On 919 calculated states, most of them outside that fit, it misses the free energy's thermal part by 12% on average (about 13-fold in a rate at 280 °C), and by far more with bulky ligands, so it's shifted to match a like calculated state where there is one. Every site is taken to cover 0.2 nm², to match the calculated one, to ignore its neighbours and to trap each molecule that strikes it while it's empty. Desorption follows from that by detailed balance. “At once” marks a constant over kT/h, about 10¹³ s⁻¹, where this theory fails and no spread is given. A reaction's rate is how fast an unreacted site is converted for good, if that were its only reaction. A product can fall back until its by-product leaves, or until a further step uses it up, which is assumed to take a second. Only the time that a site spends unreacted is counted, so a rate can exceed that step's. The rate includes the wait for a molecule, so it can't exceed the collisions, and methods that all reach that limit may still differ on the barrier. Tunnelling, other conformers and a weakly bound molecule's free gliding are left out, so the spread isn't the whole error. These are single steps on an ideal face, and not rates of growth.", "celsius": [150, 250, 350, 450], "gas_pressure_Pa": 10, "log10_collisions_with_a_site_per_second": [4.2, 4.2, 4.2, 4.1], "the_whole_molecule": {"vibrations": "calculated", "entropy_of_adsorption_J_per_mol_K_at_250_C_and_1_bar": -196, "desorption": {"log10_prefactor_per_second_at_250_C": 18.2, "arrhenius_activation_energy_eV_at_250_C": {"r²SCAN+rVV10": 0.8, "rev-vdW-DF2": 0.68, "optB88-vdW": 0.96, "HSE06-D3(BJ)": 0.72, "ωB97M-V": 0.79}, "log10_rate_constant_per_second": {"r²SCAN+rVV10": [8.7, 10.5, 11.8, 12.6], "rev-vdW-DF2": [10.1, 11.7, 12.7, "at once"], "optB88-vdW": [6.8, 9.0, 10.5, 11.5], "HSE06-D3(BJ)": [9.7, 11.3, 12.4, "at once"], "ωB97M-V": [8.8, 10.6, 11.8, 12.7], "spread": [3.3, 2.7, 2.2, null]}}, "log10_share_of_sites_taken_if_it_did_not_react": {"r²SCAN+rVV10": [-4.5, -6.3, -7.6, -8.5], "rev-vdW-DF2": [-5.9, -7.5, -8.6, -9.3], "optB88-vdW": [-2.6, -4.8, -6.3, -7.4], "HSE06-D3(BJ)": [-5.4, -7.1, -8.2, -9.0], "ωB97M-V": [-4.5, -6.4, -7.7, -8.5], "spread": [3.3, 2.7, 2.3, 1.9]}}, "reactions": [{"equation": "OH* + Hhfac → hfac* + H₂O", "vibrations": "calculated", "over_its_transition_state_from_the_bound_molecule": {"log10_prefactor_per_second_at_250_C": 10.7, "arrhenius_activation_energy_eV_at_250_C": {"r²SCAN+rVV10": 1.05, "rev-vdW-DF2": 1.09, "optB88-vdW": 1.11, "HSE06-D3(BJ)": 1.17, "ωB97M-V": 1.18}, "log10_rate_constant_per_second": {"r²SCAN+rVV10": [-1.8, 0.6, 2.2, 3.4], "rev-vdW-DF2": [-2.3, 0.2, 1.9, 3.1], "optB88-vdW": [-2.5, 0.0, 1.7, 2.9], "HSE06-D3(BJ)": [-3.3, -0.6, 1.2, 2.5], "ωB97M-V": [-3.4, -0.7, 1.1, 2.4], "spread": [1.6, 1.3, 1.1, 1.0]}}, "log10_reverse_rate_constant_per_second": {"r²SCAN+rVV10": [3.6, 4.8, 5.5, 6.1], "rev-vdW-DF2": [3.8, 4.9, 5.7, 6.2], "optB88-vdW": [2.7, 4.1, 5.0, 5.6], "HSE06-D3(BJ)": [2.1, 3.6, 4.6, 5.3], "ωB97M-V": [1.0, 2.6, 3.8, 4.6], "spread": [2.8, 2.3, 1.9, 1.6]}, "desorption_of_its_by_product": {"log10_prefactor_per_second_at_250_C": 14.9, "arrhenius_activation_energy_eV_at_250_C": {"r²SCAN+rVV10": 0.27, "rev-vdW-DF2": 0.2, "optB88-vdW": 0.25, "HSE06-D3(BJ)": 0.2, "ωB97M-V": 0.23}, "log10_rate_constant_per_second": {"r²SCAN+rVV10": [11.6, 12.2, 12.6, 12.9], "rev-vdW-DF2": [12.4, 12.9, "at once", "at once"], "optB88-vdW": [11.8, 12.4, 12.8, 13.1], "HSE06-D3(BJ)": [12.4, 12.9, "at once", "at once"], "ωB97M-V": [12.0, 12.6, 12.9, 13.2], "spread": [0.8, 0.7, null, null]}}, "log10_chance_that_a_colliding_molecule_reacts_before_it_leaves": {"r²SCAN+rVV10": [-10.5, -9.9, -9.6, -9.3], "rev-vdW-DF2": [-12.4, -11.5, -10.9, -10.4], "optB88-vdW": [-9.4, -9.0, -8.8, -8.6], "HSE06-D3(BJ)": [-13.0, -12.0, -11.2, -10.7], "ωB97M-V": [-12.2, -11.3, -10.7, -10.2], "spread": [3.6, 3.0, 2.4, 2.1]}, "log10_rate_per_site_per_second_if_it_were_the_only_reaction": {"r²SCAN+rVV10": [-6.2, -5.7, -5.4, -5.1], "rev-vdW-DF2": [-8.2, -7.3, -6.7, -6.2], "optB88-vdW": [-5.1, -4.8, -4.6, -4.5], "HSE06-D3(BJ)": [-8.7, -7.8, -7.1, -6.6], "ωB97M-V": [-7.9, -7.1, -6.5, -6.1], "spread": [3.6, 3.0, 2.5, 2.1]}}, {"equation": "Hhfac → hfac* + H*, by O–H scission, opening one of the face's Si–O bonds", "note": "By r²SCAN+rVV10 at 150 °C its product mostly falls back, so its rate rests on the assumed further step, and would be higher if that is quicker.", "vibrations": "calculated and estimated", "over_its_transition_state_from_the_bound_molecule": {"log10_prefactor_per_second_at_250_C": 10.7, "log10_rate_constant_per_second": {"r²SCAN+rVV10": [-0.4, 1.7, 3.1, 4.2], "rev-vdW-DF2": [-2.5, 0.0, 1.7, 3.0], "optB88-vdW": [-1.5, 0.9, 2.4, 3.6], "HSE06-D3(BJ)": [-2.1, 0.4, 2.0, 3.2], "ωB97M-V": [-1.3, 1.0, 2.5, 3.7], "spread": [2.1, 1.7, 1.4, 1.2]}}, "log10_rate_per_site_per_second_if_it_were_the_only_reaction": {"r²SCAN+rVV10": [-12.0, -12.9, -13.5, -13.9], "rev-vdW-DF2": [-16.6, -16.6, -16.6, -16.6], "optB88-vdW": [-11.9, -12.8, -13.4, -13.8], "HSE06-D3(BJ)": [-13.9, -14.4, -14.8, -15.0], "ωB97M-V": [-10.7, -11.8, -12.6, -13.1], "spread": [5.9, 4.8, 4.0, 3.5]}}]}, "run_times": ["placing of the adsorbate's starts, by geometry alone: 4 s on 4 vCPUs (AMD EPYC).", "relaxations with a learned potential, and not DFT, 2 runs (116 atoms): 1 to 65 s each on one shared H100.", "anneals by molecular dynamics, and relaxations with a learned potential, and not DFT, 3 runs (113 to 116 atoms): 44 to 60 s each on one shared H100.", "search for poses with the learned potential PET-MAD-S 1.6.0 and D3 (116 atoms): 2,017 s on 16 vCPUs (AMD EPYC).", "r²SCAN+rVV10 relaxation, with the learned potential PET-MAD choosing the steps, 12 runs (101 to 116 atoms): 30 to 146 s each on 16 vCPUs (AMD EPYC).", "r²SCAN+rVV10 single point, with a search for lower electronic states, 18 runs (101 to 116 atoms): 45 to 223 s each on 16 vCPUs (AMD EPYC, Intel Xeon).", "r²SCAN+rVV10 relaxation of a molecule in the DFT code, with the learned potential PET-MAD choosing the steps, 2 runs (3 to 15 atoms): 24 to 28 s each on 8 vCPUs (AMD EPYC).", "r²SCAN+rVV10 single point of a molecule in the DFT code, with a search for lower electronic states, 2 runs (3 to 15 atoms): 14 to 30 s each on 8 vCPUs (AMD EPYC).", "search for the step's paths with the learned potential PET-MAD and D3(BJ), 2 runs (116 atoms): 5,896 to 7,876 s each on 16 vCPUs (AMD EPYC).", "first guesses at the step's saddles with the learned potential PET-MAD and D3(BJ), 2 runs (116 atoms): 344 to 402 s each on 16 vCPUs (AMD EPYC, Intel Xeon).", "searches for saddles and their ends with a learned potential, and not DFT, 6 runs (116 atoms): 61 to 448 s each on one shared H100.", "turning groups about their bonds, with no energies, 2 runs: 2 s each on 4 vCPUs (AMD EPYC).", "checks of the proposed structures with the learned potential PET-MAD and D3(BJ), 2 runs (116 atoms): 153 to 216 s each on 8 vCPUs (AMD EPYC, Intel Xeon).", "r²SCAN+rVV10 search for saddles and their ends in the DFT code, with the learned potential PET-MAD choosing the steps, 2 runs (116 atoms): 1,623 to 1,641 s each on 16 vCPUs (AMD EPYC).", "rev-vdW-DF2 single point of a molecule in the DFT code, with a search for lower electronic states, 2 runs (3 to 15 atoms): 19 to 26 s each on 8 vCPUs (AMD EPYC).", "optB88-vdW single point of a molecule in the DFT code, with a search for lower electronic states, 2 runs (3 to 15 atoms): 20 to 75 s each on 8 vCPUs (AMD EPYC, Intel Xeon).", "HSE06-D3(BJ) single point of a molecule in the DFT code, with a search for lower electronic states (15 atoms): 12 s on one H200.", "ωB97M-V single point of a molecule in the DFT code, with a search for lower electronic states (15 atoms): 20 s on one H100.", "rev-vdW-DF2 single point, with a search for lower electronic states, 2 runs (101 to 116 atoms): 33 to 70 s each on 16 vCPUs (AMD EPYC).", "optB88-vdW single point, with a search for lower electronic states, 2 runs (101 to 116 atoms): 36 to 51 s each on 16 vCPUs (AMD EPYC).", "HSE06-D3(BJ) single point, with a search for lower electronic states (101 atoms): 18 s on one H200.", "ωB97M-V single point, with a search for lower electronic states, 2 runs (101 to 116 atoms): 29 to 40 s each on one H200.", "rev-vdW-DF2 single points on 4 structures in the DFT code, with a search for lower electronic states (116 atoms): 198 s on 16 vCPUs (AMD EPYC).", "optB88-vdW single points on 4 structures in the DFT code, with a search for lower electronic states (116 atoms): 200 s on 16 vCPUs (AMD EPYC).", "HSE06-D3(BJ) single points on 4 structures in the DFT code, with a search for lower electronic states (116 atoms): 65 s on one H200.", "ωB97M-V single points on 4 structures in the DFT code, with a search for lower electronic states (116 atoms): 162 s on one H200.", "HSE06-D3(BJ) single point of a molecule in the DFT code, with a search for lower electronic states (3 atoms): 17 s on 8 vCPUs (AMD EPYC).", "ωB97M-V single point of a molecule in the DFT code, with a search for lower electronic states (3 atoms): 45 s on 8 vCPUs (AMD EPYC).", "rev-vdW-DF2 single points on 5 structures in the DFT code, with a search for lower electronic states (116 atoms): 241 s on 16 vCPUs (AMD EPYC).", "optB88-vdW single points on 5 structures in the DFT code, with a search for lower electronic states (116 atoms): 252 s on 16 vCPUs (AMD EPYC).", "HSE06-D3(BJ) single points on 5 structures in the DFT code, with a search for lower electronic states (116 atoms): 74 s on one H100.", "ωB97M-V single points on 5 structures in the DFT code, with a search for lower electronic states (116 atoms): 195 s on one H200.", "r²SCAN+rVV10 force constants by finite differences in the DFT code, 12 runs (101 to 116 atoms): 73 to 1,235 s each on 16 vCPUs (AMD EPYC, Intel Xeon).", "r²SCAN+rVV10 force constants by finite differences in the DFT code, 2 runs (3 to 15 atoms): 70 to 418 s each on 8 vCPUs (AMD EPYC).", "HSE06-D3(BJ) single point, with a search for lower electronic states (116 atoms): 17 s on one H100."]}